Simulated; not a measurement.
{"formula": "Fe4Ni15As", "space_group": "P4/mmm", "property": "electric field gradients and quadrupole couplings", "method": {"name": "r²SCAN", "program": "our DFT code", "known_error": "In our tests on 74 crystals, none a known magnet or with a U, 83 quadrupole couplings lay typically 10% from the measured ones, but small ones can be far off, and in four salts with nearly degenerate d orbitals Fe's Mössbauer splittings were mostly 1.6 to 3 times too large."}, "notes": ["The gradients are for atoms at rest. Vzz is the tensor's principal value of largest size. A coupling is the size of eQVzz/h, for the isotope's tabulated quadrupole moment Q (Stone, IAEA, INDC(NDS)-0833, 2021). A site's number counts its element's sites in the structure's order.", "The gradients are those of the magnetic state, whose order, uneven filling of the orbitals or slight distortion can give a site a gradient or an asymmetry that the structure's symmetry forbids. Where it makes a site's atoms differ, the largest is given. An NQR line leaves out the hyperfine field of that order, which would split it.", "The remaining notes are on the crystal's structure and ground state.", "r²SCAN puts the magnetic metals Cr, Fe and Co too low in energy beside many of their compounds, so one that has been made can seem unstable, most of all where that element is among its competing phases.", "r²SCAN can give a metal moments that are too large, or that the real one lacks, and can choose the wrong order."], "caution": "Some of these results are doubtful; see the notes after them.", "structure": {"cell": {"a": 3.522, "c": 17.649}, "sites": [["Fe", "2g", 0, 0, 0.2027], ["Fe", "2g", 0, 0, 0.4007], ["Ni", "1c", 0.5, 0.5, 0], ["Ni", "2e", 0, 0.5, 0.5], ["Ni", "2h", 0.5, 0.5, 0.2015], ["Ni", "2h", 0.5, 0.5, 0.4006], ["Ni", "4i", 0, 0.5, 0.1032], ["Ni", "4i", 0, 0.5, 0.3014], ["As", "1a", 0, 0, 0]], "relaxed_in": "r²SCAN", "starting_structure": "a calculated one from the Alexandria database"}, "values": {"sites": {"Fe1": {"Vzz_1e21_V_per_m2": 0.4, "asymmetry": 0.0}, "Fe2": {"Vzz_1e21_V_per_m2": 0.03}, "Ni1": {"Vzz_1e21_V_per_m2": -4.05, "asymmetry": 0.0, "isotope": "61Ni", "quadrupole_coupling_size_MHz": 15.9, "highest_NQR_line_MHz": 7.94}, "Ni2": {"Vzz_1e21_V_per_m2": 0.83, "asymmetry": 0.04, "isotope": "61Ni", "quadrupole_coupling_size_MHz": 3.24, "highest_NQR_line_MHz": 1.62}, "Ni3": {"Vzz_1e21_V_per_m2": 0.51, "asymmetry": 0.0, "isotope": "61Ni", "quadrupole_coupling_size_MHz": 2.01, "highest_NQR_line_MHz": 1.0}, "Ni4": {"Vzz_1e21_V_per_m2": 0.85, "asymmetry": 0.0, "isotope": "61Ni", "quadrupole_coupling_size_MHz": 3.31, "highest_NQR_line_MHz": 1.66}, "Ni5": {"Vzz_1e21_V_per_m2": -2.12, "asymmetry": 0.63, "isotope": "61Ni", "quadrupole_coupling_size_MHz": 8.32, "highest_NQR_line_MHz": 4.42}, "Ni6": {"Vzz_1e21_V_per_m2": 0.78, "asymmetry": 0.26, "isotope": "61Ni", "quadrupole_coupling_size_MHz": 3.07, "highest_NQR_line_MHz": 1.55}, "As": {"Vzz_1e21_V_per_m2": 4.08, "asymmetry": 0.0, "Vzz_axis": "along c", "isotope": "75As", "quadrupole_coupling_size_MHz": 30.7, "highest_NQR_line_MHz": 15.4}}}, "ground_state": {"method": "r²SCAN", "program": "our DFT code", "energy_above_hull_meV_per_atom": 16, "magnetic_order": "ferromagnetic", "kind_of_order_is_decided_in_this_method": false}, "notes_on_the_results": {"notes": ["By Löwdin's projections, As's p orbital along the axis of Vzz holds 1.28 electrons, and the two across it 1.30 each on average. These counts move charge from anions to cations, so they compare only between sites with like neighbours, and to about 0.03 electron. In our tests an imbalance of under 0.2 electron followed the gradient poorly.", "The gradient at Ni1, Ni2, Ni3, Ni4, Ni5 and Ni6 is less sure than the known error says. In our repeats of gradients over 0.3 × 10²¹ V/m² that passed our other checks, our DFT code's and VASP's sizes differed by over a quarter at 17 of 48 sites of Ni and 12 of 44 of Ir, against 4% of all others.", "At Fe1, Fe2, Ni1, Ni2, Ni3, Ni4, Ni5 and Ni6, a coarser mesh of k-points may change the gradient by up to a quarter, or by 0.04 × 10²¹ V/m² where it is small.", "At Fe2 the asymmetry comes out as 0.00. Only Vzz is given as a value, and it shows only that the gradient is near zero, since in a metal so small a one may be mostly the k-mesh's noise.", "The remaining notes are on the crystal's structure and ground state.", "The magnetic order is undecided, since the lowest states are too close to rank with confidence."]}, "run_times": {"this_property": ["Our DFT code, r²SCAN single point with electric field gradients, 2 runs (20 atoms, spin-polarised): 83 s (900 k-points) and 3.0 min (392 k-points) on 16 vCPUs.", "Our DFT code, r²SCAN single point (20 atoms, 968 k-points, spin-polarised): 4.5 min on 16 vCPUs (Intel Xeon).", "Together these used 2.4 vCPU-hours."]}}